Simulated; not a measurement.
{"formula": "Nb4Rh5Zn", "space_group": "P4/mmm", "property": "relaxed structure and formation energy", "method": {"name": "r²SCAN", "program": "dft", "known_error": "On alloys and other crystals with few anions or none in our tests, it missed measured formation enthalpies by 0.05 eV per atom and volumes by 1.5% on average. Its competing phases and elements may have used any of our builds. Put on one zero, their energies agreed within 0.13 meV per atom in nine of ten, but about one magnetic run in fifty ended in another state."}, "notes": ["A learned potential took the relaxation's first steps, and DFT finished it. No distortion of lower symmetry was looked for, except any that an order of spins or orbitals brings, so the crystal may be unstable against one.", "The hull is built from a list of measured and predicted phases of these elements, in the same method. Most of those were relaxed by a learned potential and then loosely by DFT, which in a few left the potential's cell as it was.", "In our tests the cohesive energies of 22 transition metals missed by 0.4 eV per atom on average, and a compound carries its elements' errors in proportion.", "The states at the Fermi level are averaged over about 0.1 eV.", "A label such as Nb1 counts that element's sites, in the structure's order.", "The formation energy is relative to bcc Nb, fcc Rh and hcp Zn.", "Our list of phases has no other structure of this formula, so none was compared."], "structure": {"cell": {"a": 2.871, "c": 18.423}, "sites": [["Nb", "2g", 0, 0, 0.1036], ["Nb", "2g", 0, 0, 0.3115], ["Rh", "1c", 0.5, 0.5, 0], ["Rh", "2h", 0.5, 0.5, 0.2073], ["Rh", "2h", 0.5, 0.5, 0.4112], ["Zn", "1b", 0, 0, 0.5]], "relaxed_in": "r²SCAN", "before_relaxation": {"source": "a calculated one from the Alexandria database", "space_group": "P4/mmm", "cell": {"a": 2.898, "c": 18.569}, "sites": [["Nb", "2g", 0, 0, 0.1034], ["Nb", "2g", 0, 0, 0.3105], ["Rh", "1c", 0.5, 0.5, 0], ["Rh", "2h", 0.5, 0.5, 0.2069], ["Rh", "2h", 0.5, 0.5, 0.41], ["Zn", "1b", 0, 0, 0.5]]}}, "values": {"formation_energy_eV_per_atom": -0.465, "energy_above_hull_meV_per_atom": 44, "cohesive_energy_eV_per_atom": 5.9, "band_gap_eV": 0.0, "states_at_fermi_level_per_eV_per_atom": 0.76, "unenhanced_sommerfeld_coefficient_mJ_per_K2_per_mol_of_atoms": 1.8, "density_g_per_cm3": 10.4, "volume_Å3_per_atom": 15.19, "magnetic_order": "none", "dimensions_of_bonding": 3, "is_polar": false, "nearest_neighbours_Å": {"Rh–Zn": 2.61, "Nb–Rh": 2.74}, "neighbours": {"Nb1": "8 Rh at 2.79 Å and 4 Nb at 2.87 Å [cuboctahedron]", "Nb2": "8 Rh (4 at 2.74 and 4 at 2.79 Å) and 4 Nb at 2.87 Å [cuboctahedron]", "Rh1": "8 Nb at 2.79 Å and 4 Rh at 2.87 Å [cuboctahedron]", "Rh2": "8 Nb at 2.79 Å and 4 Rh at 2.87 Å [cuboctahedron]", "Rh3": "4 Zn at 2.61 Å, 4 Nb at 2.74 Å and 4 Rh at 2.87 Å", "Zn": "8 Rh at 2.61 Å and 4 Zn at 2.87 Å [cuboctahedron]"}, "shortest_distances_of_other_pairs_Å": {"Nb–Zn": 3.47}, "lowest_mixture_of_other_formulas": [{"formula": "NbRh", "space_group": "P4/mmm", "share_of_atoms": 0.6, "formation_energy_eV_per_atom": -0.452, "structure_is_from": "the Materials Project"}, {"formula": "NbRh2Zn", "space_group": "I4/mmm", "share_of_atoms": 0.4, "formation_energy_eV_per_atom": -0.595, "structure_is_from": "OQMD"}], "energy_above_that_mixture_meV_per_atom": 44}, "notes_on_the_results": {"notes": ["No lower state came from starting with parallel or opposed spins. The first, coarse run had moments, which died in the relaxation."]}, "run_times": {"relaxation_and_ground_state": ["The learned potential PET-MAD, first guess at the structure, which DFT may not use (10 atoms): 17 s on 4 vCPUs (AMD EPYC).", "r²SCAN single point, 10 runs (10 atoms): from 6 s (200 k-points, light settings) to 20 s (200 k-points, spin-polarised, light settings) on 4 vCPUs (AMD EPYC), summing to 2.2 min.", "r²SCAN single point, 2 runs (20 atoms, 121 k-points, spin-polarised, light settings): 11 to 12 s each on 16 vCPUs (AMD EPYC).", "r²SCAN relaxation, 3 runs (10 atoms, 5 steps): from 12 s (576 k-points) to 14 s (242 k-points, spin-polarised) on 16 vCPUs (AMD EPYC), summing to 39 s.", "r²SCAN single point with band energies (10 atoms, 392 k-points, bands at 171 k-points): 11 s on 16 vCPUs (AMD EPYC).", "Together these used 29 vCPU-minutes."]}}